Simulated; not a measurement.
{"formula": "CaPt3Sn2", "space_group": "P6/mmm", "property": "Bader charges", "method": {"name": "r²SCAN, with Bader's analysis of the density", "program": "our DFT code", "known_error": "In our tests on over 100 crystals, our DFT code's and VASP's mean charges of an element differed by 0.01 e in the median, and by about 0.3 e at most, in perchlorates, where our DFT code's match a calculation with all the electrons."}, "notes": ["A Bader charge is not an oxidation state: in a salt it's usually smaller, and in an alloy it also counts how the atoms share the space.", "Our own script averages the atoms' charges, and gives any maximum of the density on a bond between two like atoms of a non-metal or metalloid to those atoms.", "Electrons between the atoms, as in an electride, count as an atom's unless the density has a maximum there.", "The values leave out spin–orbit coupling."], "values": {"mean_charges_e": {"Ca": 1.48, "Pt": -0.93, "Sn": 0.65}, "mean_basin_volumes_Å3": {"Ca": 14.8, "Pt": 24.0, "Sn": 18.1}}, "structure": {"cell": {"a": 5.77, "c": 4.264}, "sites": [["Ca", "1a", 0, 0, 0], ["Pt", "3g", 0.5, 0, 0.5], ["Sn", "2c", "1/3", "2/3", 0]], "relaxed_in": "r²SCAN", "starting_structure": "a calculated one from the Alexandria database"}, "ground_state": {"method": "r²SCAN", "program": "our DFT code", "energy_above_hull_meV_per_atom": 169, "magnetic_order": "none"}, "run_times": {"this_property": ["Our DFT code, r²SCAN single point with Bader charges (6 atoms, 972 k-points): 21 s on 4 vCPUs (Intel Xeon)."]}}